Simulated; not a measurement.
{"formula": "Ca2Au4In3", "space_group": "Cmce", "property": "optical response and colour of a metal", "method": {"name": "r²SCAN", "program": "dft", "known_error": "In our tests on 21 metals, its reflectance near 633 nm missed the measured one by 4 percentage points in the median, but by 19 to 28 in copper, TiN and AuAl₂, and in an earlier test by 38 in VN."}, "notes": ["The spectrum is that of independent particles, without local fields or spin–orbit coupling. The free electrons' damping isn't calculated, but taken as 0.1 eV. The transitions between bands are smeared by 0.1 eV, and their lifetimes, which would smooth peaks and dips, are left out.", "A reflectance is a flat surface's at normal incidence, and the colour is that of its mirror reflection in daylight. They and ε are means over polarisations. The film is free-standing and has that mean ε, and the sunlight is AM1.5G. The sphere is far smaller than the wavelength, and a value for a range is a mean over photon energy.", "r²SCAN puts the filled d bands of Au too high, so any transitions from them begin too low, in a true metal by some tenths of an eV.", "The lowest plasmon is taken as the first energy at which ε₁ rises through zero with an ε₂ under 2, or under 5 if that zero is sharp. The strongest peak of energy loss can lie far higher. Over 8 eV ε₁ often grazes zero, so the plasmon can be many eV wide, and another zero could have counted. Its energy hasn't been tested against measurement."], "values": {"unscreened_plasma_energy_of_free_electrons_eV": 4.59, "least_unscreened_plasma_energy_over_polarisations_eV": 4.27, "polarisation_of_plasmon_and_onset": "along c", "lowest_plasmon_eV": 10.92, "interband_onset_eV": null, "reflectance_percent": {"450 nm": 69, "550 nm": 73, "633 nm": 75, "650 nm": 75}, "permittivity_at_633_nm": {"ε1": -17, "ε2": 15}, "interband_ε2": {"0.5 eV": 120, "0.75 eV": 71, "1 eV": 52, "1.25 eV": 34, "1.5 eV": 24, "2 eV": 14, "3 eV": 5.5, "5 eV": 5.3}, "plasmonic_quality_−ε1/ε2_at_633_nm": 1.2, "colour_CIELAB": {"L*": 88, "a*": 0, "b*": 4, "C*": 4}, "sunlight_absorbed_by_an_opaque_piece_percent": 25, "daylight_through_a_10_nm_film_percent": 30, "width_of_hyperbolic_range_eV": 0.0, "absorption_of_a_small_sphere_in_water_um2_per_um3": {"400 to 700 nm": 21, "700 to 1350 nm": 3.1}, "mean_interband_ε2_from_800_to_2500_nm": 55}, "structure": {"cell": {"a": 6.135, "b": 16.891, "c": 7.837}, "sites": [["Ca", "8f", 0, 0.0996, 0.4031], ["Au", "8e", 0.25, 0.4345, 0.25], ["Au", "8f", 0, 0.1685, 0.031], ["In", "4a", 0, 0, 0], ["In", "8e", 0.25, 0.2665, 0.25]], "relaxed_in": "r²SCAN", "starting_structure": "a calculated one from the Alexandria database"}, "ground_state": {"method": "r²SCAN", "program": "dft", "energy_above_hull_meV_per_atom": 44, "magnetic_order": "none"}, "notes_on_the_results": {"notes": ["The free electrons' plasma energy is 4.59 eV (4.3 along a, 4.7 along b and 4.8 along c). The plasmon is given for light polarised along c, where the crystal conducts best. That polarisation's ε₁ first rises through zero at 4.50 eV, but with an ε₂ of 4.6 that is too damped to count as a plasmon. With such a loss a zero counts only if its width is under a fifth of its energy, and this one's width is more than that energy. The lowest zero that is sharp, or has little loss, is the plasmon at 10.92 eV.", "For light polarised along c, the ε₂ of the transitions between bands is already over 1 at 0.3 eV, the lowest energy that is looked at, so no onset is given. A clear window, in which it stays under 1 just above the plasmon, is looked for only where the plasmon lies under 5 eV.", "At 633 nm, by axis, ε is −21 + 15i along a, −11 + 15i along b and −19 + 13i along c. Depending on the polarisation, it reflects 79% along a, 67% along b and 79% along c, a contrast of 11 points by the unrounded values.", "The absorption of a small sphere of it in water has no strong, clear peak between 0.5 and 5 eV, but rises to 86 μm² per μm³ by 5 eV. The sphere's plasmon needs ε₁ near −3.5 and a small ε₂.", "From 4.51 eV to 4.77 eV, ε₁ is negative for one polarisation and positive for another. But to count as hyperbolic it has to be larger in size than ε₂ in both, and no such range is 0.05 eV wide. Within that stretch it comes nearest at 4.60 eV, where ε is −0.94 + 4.5i along a, −2.1 + 5.6i along b and 0.07 + 4.9i along c."]}, "run_times": {"this_property": ["r²SCAN single point with independent-particle optics (18 atoms, 160 k-points, 80-point k-mesh for the optics, 271 bands, k·p interpolation between the k-points): 3.1 min on 16 vCPUs (Intel Xeon)."]}}